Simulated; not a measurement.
{"series": "The Σ17 (530)[001] symmetric tilt boundary in fcc crystals", "what_changes": "the crystal", "about": "These values are gathered from the members' own records, and the series may have further members that aren't given here. A pair of members is compared in the methods that have both. The methods disagree on it if two put it in opposite orders, each by more than any stated margin, and it's otherwise too close to tell if one is within that margin. Signs are counted likewise. A percentage is null where the mean size is within the margin. Agreement between methods doesn't show that they're right.", "quantities": [{"quantity": "the boundary's energy, in J/m²", "methods_and_checks": [{"for": ["Ag", "Al", "Au", "Cu", "Ir", "Rh"], "about": "DFT at 0 K in the DFT code, on the lowest form that a search with potentials found, but for any that was set aside. r²SCAN relaxed it, and PBEsol and RPBE are single points, scaled to their own bulk volumes. The parted faces keep the boundary's repeat, with no larger reconstruction, and may keep part of the boundary. This sort missed its lab check, of clean boundaries in metals. The median of three of our higher-energy boundaries stood for a polycrystal. The energies were measured hot, and ours are at 0 K. Works of separation are unchecked."}, {"for": ["Pd", "Pt"], "about": "DFT at 0 K in the DFT code, on the lowest form that a search with potentials found, but for any that was set aside. The parted faces keep the boundary's repeat, with no larger reconstruction, and may keep part of the boundary. This sort missed its lab check, of clean boundaries in metals. The median of three of our higher-energy boundaries stood for a polycrystal. The energies were measured hot, and ours are at 0 K. Works of separation are unchecked."}], "members": [{"member": "Ag", "r²SCAN": 0.537, "PBEsol": 0.641, "RPBE": 0.424}, {"member": "Al", "r²SCAN": 0.62, "PBEsol": 0.533, "RPBE": 0.47}, {"member": "Au", "r²SCAN": 0.416, "PBEsol": 0.54, "RPBE": 0.346}, {"member": "Cu", "r²SCAN": 0.918, "PBEsol": 0.964, "RPBE": 0.748}, {"member": "Ir", "r²SCAN": 1.942, "PBEsol": 2.084, "RPBE": 1.766}, {"member": "Pd"}, {"member": "Pt"}, {"member": "Rh", "r²SCAN": 1.605, "PBEsol": 1.754, "RPBE": 1.434}]}, {"quantity": "the work of separation, in J/m²", "methods_and_checks": [{"for": ["Ag", "Al", "Au", "Cu", "Ir", "Rh"], "about": "DFT at 0 K in the DFT code, on the lowest form that a search with potentials found, but for any that was set aside. r²SCAN relaxed it, and PBEsol and RPBE are single points, scaled to their own bulk volumes. The parted faces keep the boundary's repeat, with no larger reconstruction, and may keep part of the boundary. This sort missed its lab check, of clean boundaries in metals. The median of three of our higher-energy boundaries stood for a polycrystal. The energies were measured hot, and ours are at 0 K. Works of separation are unchecked."}, {"for": ["Pd", "Pt"], "about": "DFT at 0 K in the DFT code, on the lowest form that a search with potentials found, but for any that was set aside. The parted faces keep the boundary's repeat, with no larger reconstruction, and may keep part of the boundary. This sort missed its lab check, of clean boundaries in metals. The median of three of our higher-energy boundaries stood for a polycrystal. The energies were measured hot, and ours are at 0 K. Works of separation are unchecked."}], "members": [{"member": "Ag", "r²SCAN": 1.68, "PBEsol": 1.83, "RPBE": 0.96}, {"member": "Al", "r²SCAN": 1.7, "PBEsol": 1.86, "RPBE": 1.41}, {"member": "Au", "r²SCAN": 1.82, "PBEsol": 2.03, "RPBE": 1.06}, {"member": "Cu", "r²SCAN": 2.93, "PBEsol": 3.08, "RPBE": 2.05}, {"member": "Ir", "r²SCAN": 4.61, "PBEsol": 4.92, "RPBE": 3.75}, {"member": "Pd"}, {"member": "Pt"}, {"member": "Rh", "r²SCAN": 3.95, "PBEsol": 4.29, "RPBE": 3.1}]}, {"quantity": "the excess volume, in Å³/Å²", "methods_and_checks": [{"for": ["Ag", "Al", "Au", "Cu", "Ir", "Rh"], "about": "DFT at 0 K in the DFT code, on the lowest form that a search with potentials found, but for any that was set aside. r²SCAN relaxed it, and PBEsol and RPBE are single points, scaled to their own bulk volumes. The parted faces keep the boundary's repeat, with no larger reconstruction, and may keep part of the boundary. This sort missed its lab check, of clean boundaries in metals. The median of three of our higher-energy boundaries stood for a polycrystal. The energies were measured hot, and ours are at 0 K. Works of separation are unchecked."}, {"for": ["Pd", "Pt"], "about": "DFT at 0 K in the DFT code, on the lowest form that a search with potentials found, but for any that was set aside. The parted faces keep the boundary's repeat, with no larger reconstruction, and may keep part of the boundary. This sort missed its lab check, of clean boundaries in metals. The median of three of our higher-energy boundaries stood for a polycrystal. The energies were measured hot, and ours are at 0 K. Works of separation are unchecked."}], "members": [{"member": "Ag", "r²SCAN": 0.31}, {"member": "Al", "r²SCAN": 0.47}, {"member": "Au", "r²SCAN": 0.31}, {"member": "Cu", "r²SCAN": 0.29}, {"member": "Ir", "r²SCAN": 0.39}, {"member": "Pd"}, {"member": "Pt"}, {"member": "Rh", "r²SCAN": 0.34}]}]}